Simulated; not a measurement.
{"formula": "Zr6RhAu", "space_group": "Pm-3", "property": "optical response and colour of a metal", "method": {"name": "r²SCAN", "program": "dft", "known_error": "In our tests on 21 metals, its reflectance near 633 nm missed the measured one by 4 percentage points in the median, but by 19 to 28 in copper, TiN and AuAl₂, and in an earlier test by 38 in VN."}, "notes": ["The spectrum is that of independent particles, without local fields or spin–orbit coupling. The free electrons' damping isn't calculated, but taken as 0.1 eV. The transitions between bands are smeared by 0.1 eV, and their lifetimes, which would smooth peaks and dips, are left out.", "A reflectance is a flat surface's at normal incidence, and the colour is that of its mirror reflection in daylight. They and ε are means over polarisations. The film is free-standing and has that mean ε, and the sunlight is AM1.5G. The sphere is far smaller than the wavelength, and a value for a range is a mean over photon energy.", "The lowest plasmon is taken as the first energy at which ε₁ rises through zero with an ε₂ under 2, or under 5 if that zero is sharp. The strongest peak of energy loss can lie far higher. Over 8 eV ε₁ often grazes zero, so the plasmon can be many eV wide, and another zero could have counted. Its energy hasn't been tested against measurement."], "values": {"unscreened_plasma_energy_of_free_electrons_eV": 3.76, "lowest_plasmon_eV": 16.01, "interband_onset_eV": null, "reflectance_percent": {"450 nm": 61, "550 nm": 69, "633 nm": 67, "650 nm": 66}, "permittivity_at_633_nm": {"ε1": -11, "ε2": 30}, "interband_ε2": {"0.5 eV": 99, "0.75 eV": 59, "1 eV": 49, "1.25 eV": 47, "1.5 eV": 39, "2 eV": 28, "3 eV": 10, "5 eV": 7.6}, "plasmonic_quality_−ε1/ε2_at_633_nm": 0.36, "colour_CIELAB": {"L*": 86, "a*": -2, "b*": 5, "C*": 5}, "sunlight_absorbed_by_an_opaque_piece_percent": 33, "daylight_through_a_10_nm_film_percent": 17, "absorption_of_a_small_sphere_in_water_um2_per_um3": {"400 to 700 nm": 15, "700 to 1350 nm": 3.5}, "mean_interband_ε2_from_800_to_2500_nm": 54}, "structure": {"cell": {"a": 5.467}, "sites": [["Zr", "6f", 0.2472, 0, 0.5], ["Rh", "1a", 0, 0, 0], ["Au", "1b", 0.5, 0.5, 0.5]], "relaxed_in": "r²SCAN", "starting_structure": "a calculated one from the Alexandria database"}, "ground_state": {"method": "r²SCAN", "program": "dft", "energy_above_hull_meV_per_atom": 66, "magnetic_order": "none"}, "notes_on_the_results": {"notes": ["The mean ε₁ first rises through zero at 4.67 eV, but with an ε₂ of 7.2 that is too damped to count as a plasmon. The lowest zero that is sharp, or has little loss, is the plasmon at 16.01 eV.", "Up to 8 eV, the mean ε₂ of the transitions between bands has a local peak of 9.0 at 6.2 eV. It is already over 1 at 0.3 eV, the lowest energy that is looked at, so no onset is given. A clear window, in which it stays under 1 just above the plasmon, is looked for only where the plasmon lies under 5 eV.", "The absorption of a small sphere of it in water has no strong, clear peak between 0.5 and 5 eV, but rises to 55 μm² per μm³ by 5 eV. The sphere's plasmon needs ε₁ near −3.5 and a small ε₂."]}, "run_times": {"this_property": ["r²SCAN single point with independent-particle optics (8 atoms, 432 k-points, 140 bands, k·p interpolation between the k-points): 71 s on 4 vCPUs (Intel Xeon)."]}}